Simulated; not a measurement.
{"formula": "Sr3GeO", "space_group": "Pm-3m", "property": "spin–orbit splittings at the band edges", "method": {"name": "r²SCAN with spin–orbit coupling", "program": "dft", "known_error": "In our tests on 11 semiconductors with no atom heavier than tellurium, r²SCAN's split-off energies were typically 5% under the measured ones (in Carrier and Wei, arXiv:cond-mat/0403409), while its gaps are usually too narrow, and its spin splittings have had only one test against measurement (Sakano et al., arXiv:1205.3005)."}, "notes": ["The bands, and so the gap, were made self-consistent with spin–orbit coupling, with no atom moved."], "caution": "The crystal's structure or ground state is in some doubt; see the notes after the results.", "structure": {"cell": {"a": 5.022}, "sites": [["Sr", "3c", 0, 0.5, 0.5], ["Ge", "1a", 0, 0, 0], ["O", "1b", 0.5, 0.5, 0.5]], "relaxed_in": "r²SCAN+rVV10", "starting_structure": "a calculated one from the Open Quantum Materials Database"}, "values": {"r²SCAN_gap_without_the_coupling_eV": 0.09, "r²SCAN_gap_with_the_coupling_eV": 0.0}, "ground_state": {"method": "r²SCAN+rVV10", "program": "dft", "energy_above_hull_meV_per_atom": 13, "magnetic_order": "none"}, "notes_on_the_results": {"notes": ["With the coupling any gap is under 0.05 eV in this functional, so there are no band edges to tell of.", "HSE06 with the coupling keeps a gap, of 0.18 eV.", "The remaining notes are on the crystal's structure and ground state.", "The crystal lies 13 meV per atom above another structure of this formula, a measured one (COD 1535973) in space group Pnma.", "In r²SCAN+rVV10, a gap as narrow as this crystal's is often half the real one, or less."]}, "run_times": {"this_property": ["r²SCAN single point, 2 runs (5 atoms): 6 s (5×5×5 k-mesh) and 7 s (686 k-points) on 4 vCPUs (AMD EPYC).", "r²SCAN single point with band energies, 4 runs (5 atoms, 500 k-points): from 5 s (bands at 3 k-points) to 10 s (bands at 100 k-points) on 4 vCPUs (AMD EPYC), summing to 28 s.", "r²SCAN+SOC single point with band energies (5 atoms, 256 k-points, with a search for the band edges over many further k-points): 7 s on 16 vCPUs (AMD EPYC).", "Together these used 4.6 vCPU-minutes."]}}